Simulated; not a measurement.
{"formula": "PdPt14Sb", "space_group": "Cmmm", "property": "electric field gradients and quadrupole couplings", "method": {"name": "r²SCAN", "program": "dft", "known_error": "In our tests on 74 crystals, 83 quadrupole couplings of various elements lay typically 10% from the measured ones, and within 25% four times in five, though small ones can be far off."}, "notes": ["Spin–orbit coupling is left out, which can move the gradients at and beside Pt and Sb. In our tests it moved some heavy elements' by next to nothing, and Bi's in Bi₂Se₃ by over half."], "caution": "Some of these results are doubtful; see the notes after them.", "structure": {"cell": {"a": 5.456, "b": 9.599, "c": 9.623}, "sites": [["Pd", "2a", 0, 0, 0], ["Pt", "2c", 0.5, 0, 0.5], ["Pt", "2d", 0, 0, 0.5], ["Pt", "4e", 0.25, 0.25, 0], ["Pt", "4f", 0.25, 0.25, 0.5], ["Pt", "8n", 0, 0.2472, 0.2515], ["Pt", "8o", 0.2514, 0, 0.251], ["Sb", "2b", 0.5, 0, 0]], "relaxed_in": "r²SCAN", "starting_structure": "a calculated one from the Alexandria database"}, "values": {"sites": null}, "ground_state": {"method": "r²SCAN", "program": "dft", "energy_above_hull_meV_per_atom": 18, "magnetic_order": "none"}, "notes_on_the_results": {"notes": ["The gradients are for atoms at rest. Vzz is the tensor's principal value of largest size, in 10²¹ V/m², and η its asymmetry. A site's number counts its element's sites in the structure's order. None is given as a value, since a gradient at Pt didn't settle.", "At Pt1, Vzz = +4.54 along b and η = 0.25. A coarser mesh of k-points changes it by 14%.", "At Pt2, Vzz = −3.65 along c and η = 0.17. A coarser mesh of k-points changes it by 5%.", "At Pt3, Vzz = +13.5 towards a neighbouring Sb and η = 0.91.", "The gradient at Pt4 didn't settle, since its Vzz of about +1.51 changes by 0.66 on a coarser mesh of k-points.", "The gradient at Pt5 didn't settle, since its Vzz of about +2.31 changes by 0.67 on a coarser mesh of k-points.", "At Pt6, Vzz = −7.15 at 17° to its shortest bond (to Pt) and η = 0.03.", "By Löwdin's projections, Pt1's d orbitals hold 8.93 electrons, and dxy + dx²−y² − (dxz + dyz)/2 − dz² is −0.02, with z along the axis of Vzz; Pt3's d orbitals hold 9.02 electrons, and dxy + dx²−y² − (dxz + dyz)/2 − dz² is −0.04, with z along the axis of Vzz; Pt6's d orbitals hold 8.98 electrons, and dxy + dx²−y² − (dxz + dyz)/2 − dz² is +0.08, with z along the axis of Vzz. These counts move charge from anions to cations, so they compare only between sites with like neighbours, and to about 0.03 electron. A positive imbalance makes Vzz more positive, but uneven p orbitals, which aren't counted, often outweigh it.", "Vzz at other sites: Pd +6.45, Sb +7.26.", "At another element's site that isn't called unsure, a coarser mesh of k-points may change the gradient by up to a quarter, or by 0.04 × 10²¹ V/m² where it is small."]}, "run_times": {"this_property": ["r²SCAN single point with electric field gradients, 2 runs (16 atoms, 800 eV cutoff): 31 s (405 k-points) and 81 s (768 k-points) on 16 vCPUs (Intel Xeon).", "r²SCAN single point (16 atoms, 864 k-points): 41 s on 16 vCPUs (Intel Xeon).", "Together these used 41 vCPU-minutes."]}}